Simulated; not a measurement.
{"material": "Mo₀.₇₅W₀.₂₅Se₂ on HfSe₂", "family": "stacked monolayers of transition-metal dichalcogenides", "design": {"first": "HfSe2", "second": "Mo0.75W0.25Se2"}, "what": "The band offsets of one monolayer on another. The barrier for an electron is the second sheet's conduction edge less the first's, and for a hole the first's valence edge less the second's. Where a sheet's two faces are of different elements, the one named last faces the other sheet. A polar sheet's free structure may be given either way up. No sheet's stability was tested. Structures are Cartesian, in Å.", "method": "Each free sheet is relaxed in r²SCAN+rVV10 within its structure type, after a rough relaxation in PBEsol. Its band edges against the vacuum are HSE06's, with r²SCAN's shift by spin–orbit coupling. A slightly strained common cell, relaxed in r²SCAN+rVV10, adds the dipole that joining makes. It stands for a twisted or incommensurate stack, on which the spacing and binding depend. The sheets' mixing of states and screening of each other are left out, as are excitons, and an alloy is one ordered cell. All is in VASP, without spin polarisation.", "check_against_measurements": {"summary": "Five measured barriers for electrons, all between dichalcogenides of Mo, W or Pt, were missed by 0.07 eV on average, and the difference between two that share a sheet by 0.13 eV, against 0.29 for predicting no change. Three are differences of excitons' energies that neglect their binding, so are probably too small (Baranowski 2017, Catanzaro 2023, Zhao 2024), one is converted from a valence offset (Li 2021, with Goryca 2019's gaps), and the only one from tunnelling spectra was missed by 0.26 eV (Zhang 2025). No polar sheet, no sheet of Zr, Hf or Pd, and no gap or binding energy was checked.", "properties": {"barrier for electrons": {"bar": "missed, with only five measured junctions and four independent changes, where it asks for six of each (their error in a change was 0.13 eV, against 0.29 for predicting none)", "least_change_taken_as_resolved": "0.3 eV"}}, "failed": {"barrier for holes": "an error in a change of 1.12 eV, against a bar of 0.35 and 1.07 for predicting no change, mostly through three doubtful measurements among nine"}}, "first": {"name": "HfSe2", "formula": "HfSe2", "structure_type": "octahedra, like CdI₂", "edges_against_the_facing_vacuum_eV": {"r2SCAN": {"valence": -5.887, "conduction": -4.928}, "HSE06": {"valence": -6.115, "conduction": -4.794}, "HSE06_with_spin_orbit_shift": {"valence": -5.924, "conduction": -4.792}}, "edges_in_this_cell's_zone": ["Γ", "M"], "gap_eV": 1.132, "least_direct_gap_eV": 2.052, "vacuum_rise_from_far_to_facing_side_eV": -0.0, "before_relaxing": {"symbols": ["Se", "Hf", "Se"], "cell": [[3.861, 0.0, 0.0], [-1.9305, 3.343724, 0.0], [0.0, 0.0, 17.046895]], "positions": [[-0.0, 2.229149, 7.0], [0.0, 0.0, 8.523448], [1.9305, 1.114575, 10.046895]]}, "relaxed": {"symbols": ["Se", "Hf", "Se"], "cell": [[3.752469, 0.0, 0.0], [-1.876235, 3.249734, 0.0], [0.0, 0.0, 17.114778]], "positions": [[-0.0, 2.166489, 7.0], [-0.0, 0.0, 8.557389], [1.876235, 1.083245, 10.114778]]}}, "second": {"name": "Mo0.75W0.25Se2", "formula": "Mo3WSe8", "structure_type": "trigonal prisms, with the metals ordered in a 2×2 cell", "edges_against_the_facing_vacuum_eV": {"r2SCAN": {"valence": -5.492, "conduction": -3.923}, "HSE06": {"valence": -5.688, "conduction": -3.773}, "HSE06_with_spin_orbit_shift": {"valence": -5.556, "conduction": -3.78}}, "edges_in_this_cell's_zone": ["K", "K"], "gap_eV": 1.776, "least_direct_gap_eV": 1.776, "vacuum_rise_from_far_to_facing_side_eV": -0.0, "before_relaxing": {"symbols": ["Se", "Mo", "Se", "Se", "Mo", "Se", "Se", "Mo", "Se", "Se", "W", "Se"], "cell": [[6.7072, 0.0, 0.0], [-3.3536, 5.808606, 0.0], [0.0, 0.0, 17.349461]], "positions": [[-0.0, 1.936202, 7.0], [0.0, 0.0, 8.674731], [-0.0, 1.936202, 10.349461], [-1.6768, 4.840505, 7.0], [-1.6768, 2.904303, 8.674731], [-1.6768, 4.840505, 10.349461], [3.3536, 1.936202, 7.0], [3.3536, 0.0, 8.674731], [3.3536, 1.936202, 10.349461], [1.6768, 4.840505, 7.0], [1.6768, 2.904303, 8.674731], [1.6768, 4.840505, 10.349461]]}, "relaxed": {"symbols": ["Se", "Mo", "Se", "Se", "Mo", "Se", "Se", "Mo", "Se", "Se", "W", "Se"], "cell": [[6.615529, 0.0, 0.0], [-3.307764, 5.729216, 0.0], [0.0, 0.0, 17.323961]], "positions": [[0.001049, 1.910344, 7.00189], [-3.303195, 5.726578, 8.661981], [0.001049, 1.910344, 10.322072], [-1.653882, 4.774347, 7.0], [-1.653882, 2.869885, 8.661981], [-1.653882, 4.774347, 10.323961], [3.306716, 1.910344, 7.00189], [-0.00457, 5.726578, 8.661981], [3.306716, 1.910344, 10.322072], [1.653882, 4.773136, 7.00189], [1.653882, 2.864608, 8.661981], [1.653882, 4.773136, 10.322072]]}}, "alignment": "type II, with electrons in HfSe₂ and holes in Mo₀.₇₅W₀.₂₅Se₂, 0.81 eV apart", "barriers_from_first_into_second_eV": {"electron": 0.962, "hole": -0.318}, "stack": {"principal_strains": [[-0.011, -0.011], [0.0113, 0.0113]], "spacing_A": 3.494, "rigid_binding_meV_per_A2": 15.64, "rise_of_second_sheet_by_the_dipole_eV": -0.05, "before_relaxing": {"symbols": ["Se", "Hf", "Se", "Se", "Hf", "Se", "Se", "Hf", "Se", "Se", "Hf", "Se", "Se", "Hf", "Se", "Se", "Hf", "Se", "Se", "Hf", "Se", "Se", "Hf", "Se", "Se", "Hf", "Se", "Se", "Hf", "Se", "Se", "Hf", "Se", "Se", "Hf", "Se", "Se", "Hf", "Se", "Se", "Mo", "Se", "Se", "Mo", "Se", "Se", "Mo", "Se", "Se", "W", "Se", "Se", "Mo", "Se", "Se", "Mo", "Se", "Se", "Mo", "Se", "Se", "W", "Se", "Se", "Mo", "Se", "Se", "Mo", "Se", "Se", "Mo", "Se", "Se", "W", "Se", "Se", "Mo", "Se", "Se", "Mo", "Se", "Se", "Mo", "Se", "Se", "W", "Se"], "cell": [[13.381223, 0.0, 0.0], [-6.690612, 11.588478, 0.0], [0.0, 0.0, 23.714739]], "positions": [[-1.543988, 9.211355, 7.0], [-3.087975, 10.697057, 8.557389], [-3.602638, 8.617073, 10.114778], [2.058648, 8.319933, 7.0], [0.514662, 9.805636, 8.557389], [-1e-06, 7.725652, 10.114778], [5.661285, 7.428512, 7.0], [4.117299, 8.914214, 8.557389], [3.602636, 6.83423, 10.114778], [9.263922, 6.53709, 7.0], [7.719935, 8.022793, 8.557389], [7.205273, 5.942809, 10.114778], [-0.514663, 5.645669, 7.0], [-2.05865, 7.131371, 8.557389], [-2.573313, 5.051387, 10.114778], [3.087974, 4.754248, 7.0], [1.543987, 6.23995, 8.557389], [1.029324, 4.159966, 10.114778], [6.690611, 3.862826, 7.0], [5.146624, 5.348528, 8.557389], [4.631961, 3.268544, 10.114778], [10.293247, 2.971405, 7.0], [8.749261, 4.457107, 8.557389], [8.234598, 2.377123, 10.114778], [0.514662, 2.079983, 7.0], [-1.029325, 3.565686, 8.557389], [11.837235, 1.485702, 10.114778], [4.117299, 1.188562, 7.0], [2.573312, 2.674264, 8.557389], [2.058649, 0.59428, 10.114778], [7.719936, 0.29714, 7.0], [6.175949, 1.782843, 8.557389], [-1.029326, 11.291337, 10.114778], [4.63196, 10.994197, 7.0], [9.778586, 0.891421, 8.557389], [2.573311, 10.399916, 10.114778], [-5.146625, 10.102776, 7.0], [0.0, 0.0, 8.557389], [6.175948, 9.508494, 10.114778], [-1.362653, 4.997308, 16.712849], [3.650684, 5.961571, 15.052758], [-1.362653, 4.997308, 13.392667], [1.982653, 4.998533, 16.714739], [0.314621, 5.961571, 15.052758], [1.982653, 4.998533, 13.390778], [10.346977, 2.102025, 16.712849], [1.982653, 3.072457, 15.052758], [10.346977, 2.102025, 13.392667], [0.30894, 2.102026, 16.712849], [-1.362653, 3.06712, 15.052758], [0.30894, 2.102026, 13.392667], [5.327958, 4.997308, 16.712849], [10.341296, 5.961571, 15.052758], [5.327958, 4.997308, 13.392667], [8.673264, 4.998533, 16.714739], [7.005233, 5.961571, 15.052758], [8.673264, 4.998533, 13.390778], [3.656366, 2.102025, 16.712849], [8.673265, 3.072457, 15.052758], [3.656366, 2.102025, 13.392667], [6.999551, 2.102026, 16.712849], [5.327958, 3.06712, 15.052758], [6.999551, 2.102026, 13.392667], [-4.70796, 10.791547, 16.712849], [0.305378, 11.755811, 15.052758], [-4.70796, 10.791547, 13.392667], [-1.362653, 10.792772, 16.714739], [-3.030685, 11.75581, 15.052758], [-1.362653, 10.792772, 13.390778], [7.001671, 7.896265, 16.712849], [-1.362653, 8.866696, 15.052758], [7.001671, 7.896265, 13.392667], [-3.036366, 7.896265, 16.712849], [-4.707959, 8.861359, 15.052758], [-3.036366, 7.896265, 13.392667], [1.982652, 10.791547, 16.712849], [6.995989, 11.755811, 15.052758], [1.982652, 10.791547, 13.392667], [5.327958, 10.792772, 16.714739], [3.659927, 11.75581, 15.052758], [5.327958, 10.792772, 13.390778], [0.31106, 7.896265, 16.712849], [5.327958, 8.866696, 15.052758], [0.31106, 7.896265, 13.392667], [3.654245, 7.896265, 16.712849], [1.982652, 8.861359, 15.052758], [3.654245, 7.896265, 13.392667]]}, "relaxed": {"symbols": ["Se", "Hf", "Se", "Se", "Hf", "Se", "Se", "Hf", "Se", "Se", "Hf", "Se", "Se", "Hf", "Se", "Se", "Hf", "Se", "Se", "Hf", "Se", "Se", "Hf", "Se", "Se", "Hf", "Se", "Se", "Hf", "Se", "Se", "Hf", "Se", "Se", "Hf", "Se", "Se", "Hf", "Se", "Se", "Mo", "Se", "Se", "Mo", "Se", "Se", "Mo", "Se", "Se", "W", "Se", "Se", "Mo", "Se", "Se", "Mo", "Se", "Se", "Mo", "Se", "Se", "W", "Se", "Se", "Mo", "Se", "Se", "Mo", "Se", "Se", "Mo", "Se", "Se", "W", "Se", "Se", "Mo", "Se", "Se", "Mo", "Se", "Se", "Mo", "Se", "Se", "W", "Se"], "cell": [[13.381223, 0.0, 0.0], [-6.690612, 11.588478, 0.0], [0.0, 0.0, 23.936846]], "positions": [[-1.543931, 9.211367, 7.001002], [-3.088332, 10.697064, 8.573994], [-3.605162, 8.620334, 10.145002], [2.058404, 8.319512, 7.001016], [0.514486, 9.805729, 8.573387], [-0.002161, 7.724702, 10.138446], [5.661531, 7.428845, 7.000424], [4.118003, 8.914723, 8.573873], [3.601968, 6.830801, 10.145206], [9.263745, 6.537385, 7.000937], [7.720367, 8.022671, 8.574122], [7.204851, 5.942828, 10.149957], [-0.51491, 5.645543, 7.000902], [-2.058345, 7.130695, 8.573601], [-2.5757, 5.051915, 10.146618], [3.087485, 4.753796, 7.000895], [1.54433, 6.24019, 8.573757], [1.027182, 4.158123, 10.148378], [6.690758, 3.862852, 7.0], [5.146868, 5.348632, 8.573703], [4.633253, 3.269404, 10.149025], [10.293824, 2.970813, 7.000321], [8.748897, 4.456778, 8.573726], [8.237181, 2.377795, 10.147437], [0.514616, 2.079702, 7.000869], [-1.029219, 3.565253, 8.574581], [11.838438, 1.484891, 10.149748], [4.116683, 1.189069, 7.000388], [2.572962, 2.674594, 8.574644], [2.058604, 0.596547, 10.148485], [7.72072, 0.297201, 7.001022], [6.175465, 1.783332, 8.573635], [-1.027285, 11.293853, 10.140645], [4.632788, 10.994519, 7.000951], [9.778472, 0.891473, 8.574394], [2.576474, 10.397777, 10.142873], [-5.147059, 10.103418, 7.000976], [0.000146, 0.000122, 8.574798], [6.176416, 9.508058, 10.14897], [-1.362838, 4.996252, 16.933609], [3.650896, 5.962016, 15.286905], [-1.359027, 4.996129, 13.640163], [1.982702, 4.998486, 16.936125], [0.316373, 5.960784, 15.28855], [1.985869, 5.000641, 13.637754], [10.348081, 2.102664, 16.933694], [1.982632, 3.073246, 15.285761], [10.34592, 2.103606, 13.638222], [0.307879, 2.102363, 16.93289], [-1.362512, 3.066999, 15.285441], [0.308365, 2.103222, 13.636311], [5.327704, 4.99647, 16.933338], [-3.039954, 5.959837, 15.287208], [5.328542, 4.996926, 13.63609], [8.673196, 4.998499, 16.935954], [7.006137, 5.960954, 15.285985], [8.673781, 4.997212, 13.634703], [3.657279, 2.102624, 16.933779], [8.672643, 3.073089, 15.286417], [3.656555, 2.100984, 13.638708], [6.998393, 2.102495, 16.933449], [5.326848, 3.067638, 15.286475], [6.994686, 2.102705, 13.640297], [-4.708378, 10.790649, 16.933417], [6.994124, 0.167339, 15.289113], [-4.707862, 10.786699, 13.638237], [-1.362877, 10.79281, 16.936846], [3.659519, 0.166462, 15.287538], [-1.364359, 10.789389, 13.645126], [7.002732, 7.896868, 16.933752], [-1.362736, 8.866606, 15.290377], [7.003379, 7.895626, 13.63754], [-3.037456, 7.89648, 16.933787], [-4.708072, 8.860654, 15.286963], [-3.035332, 7.893503, 13.643977], [1.982398, 10.790862, 16.934208], [0.304722, 0.166978, 15.285183], [1.979431, 10.792536, 13.645876], [5.327959, 10.792935, 16.935881], [10.350971, 0.167714, 15.286941], [5.326485, 10.793893, 13.635639], [0.312191, 7.896791, 16.93496], [5.328594, 8.868278, 15.286646], [0.314068, 7.897595, 13.649766], [3.653361, 7.896719, 16.933671], [1.983098, 8.862494, 15.28971], [3.653662, 7.90089, 13.642356]]}}, "run_times": ["r²SCAN+rVV10 relaxation of a free sheet in VASP, on 9×9 k-points (3 atoms): 416 s on 16 vCPUs (AMD EPYC).", "r²SCAN and HSE06 bands of a free sheet in VASP, on 12×12 k-points (3 atoms): 106 s on 16 vCPUs (Intel Xeon).", "r²SCAN bands of a free sheet with spin–orbit coupling in VASP, on 24×24 k-points (3 atoms): 241 s on 16 vCPUs (AMD EPYC).", "r²SCAN+rVV10 relaxation of a free sheet in VASP, on 5×5 k-points (12 atoms): 1,054 s on 16 vCPUs (AMD EPYC).", "r²SCAN and HSE06 bands of a free sheet in VASP, on 6×6 k-points (12 atoms): 244 s on 60 vCPUs (AMD EPYC).", "r²SCAN bands of a free sheet with spin–orbit coupling in VASP, on 6×6 k-points (12 atoms): 216 s on 60 vCPUs (AMD EPYC).", "r²SCAN+rVV10 search for the stack's spacing in VASP, on 2×2 k-points (87 atoms): 3,950 s on 60 vCPUs (AMD EPYC).", "r²SCAN+rVV10 relaxation of the stack in VASP, on 2×2 k-points (87 atoms): 1,766 s on 60 vCPUs (AMD EPYC).", "r²SCAN+rVV10 energy and dipole of the stack in VASP, on 2×2 k-points (87 atoms): 1,197 s on 60 vCPUs (AMD EPYC).", "r²SCAN+rVV10 energy and dipole of the stack's lower sheet in VASP, on 2×2 k-points (39 atoms): 646 s on 60 vCPUs (AMD EPYC).", "r²SCAN+rVV10 energy and dipole of the stack's upper sheet in VASP, on 2×2 k-points (48 atoms): 797 s on 60 vCPUs (AMD EPYC)."]}